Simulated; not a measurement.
{"formula": "Al2O3", "space_group": "R-3c", "property": "sound speeds, the Debye temperature, and rough estimates of the thermal conductivity", "method": {"name": "Christoffel's equation for sound, starting from the crystal as relaxed in LAK", "program": "VASP 6.6.1", "run_in": "LAK", "by_quantity": ["Debye temperature, longitudinal speed of sound, transverse speed of sound: LAK, from the elastic constants"], "in_general": "The elastic constants, from strained cells in the ground state's own method, give the speeds and the Debye temperature. Cahill's model gives the conductivity of a glass, and Slack's formula a rough one for the crystal, with no scattering calculated and the anharmonicity guessed from Poisson's ratio. In our test on 51 measured crystals, with r²SCAN's elastic constants, Slack's was typically off by a factor of 2.6, either way. The ground state's own program gives the stresses. Our own scripts fit the elastic constants to them, and apply the published formulas."}, "values": {"longitudinal_sound_speed_of_a_polycrystal_in_km/s": 11.08, "shear_sound_speed_of_a_polycrystal_in_km/s": 6.55, "Debye_mean_of_the_sound_speeds_in_km/s": 7.24, "highest_sound_speed_in_any_direction_in_km/s": 11.47, "lowest_sound_speed_in_any_direction_in_km/s": 5.94, "acoustic_impedance_of_a_polycrystal_in_MRayl": 43.8, "Debye_temperature_from_the_elastic_constants_in_K": 1054, "least_lattice_thermal_conductivity_at_300_K_by_Cahill's_model_in_W/(m_K)": 1.8, "lattice_thermal_conductivity_at_300_K_by_Slack's_formula_in_W/(m_K)": 57.1}, "structure": {"cell": {"a": 4.771, "c": 13.026}, "sites": [["Al", "12c", 0, 0, 0.1481], ["O", "18e", 0.3063, 0, 0.25]], "relaxed_in": "LAK", "starting_structure": "a measured one from the Crystallography Open Database"}, "notes_on_the_results": {"notes": ["Sound, from the elastic constants by VASP's LAK: in a polycrystal 11.08 km/s lengthwise and 6.55 in shear, from a bulk modulus of 259 GPa, a shear modulus of 170 GPa and a density of 3.96 g/cm³. Its acoustic impedance is 43.8 MRayl.", "The three waves' speeds in km/s are 11.35, 6.90 and 5.94 along a; 11.43, 6.23 and 6.23 along c. Over all directions they range from 5.94 to 11.47.", "Debye temperature: 1054 K, from a mean speed of 7.24 km/s, which is over the single crystal's directions and weights the slowest waves most.", "Cahill's model gives 1.80 W/(m K) at 300 K for the conductivity that its lattice would have as a glass, which is roughly the least that it could have.", "Slack's formula gives 57 W/(m K) at 300 K, for 10 atoms in the primitive cell and a Grüneisen parameter of 1.41, which is only guessed from Poisson's ratio, 0.23. No scattering of phonons was calculated."]}, "run_times": {"this_calculation": ["The learned potential PET-OMat, finite-difference Hessian to precondition DFT's relaxation, 4 runs (10 atoms): 9 to 10 s each on 4 vCPUs (AMD EPYC), summing to 37 s.", "VASP, LAK relaxation in a fixed cell for the elastic constants, 4 runs (10 atoms, 6×6×6 k-mesh, 3 steps): 1.7 to 2.2 min each on 16 vCPUs, summing to 7.6 min.", "Together these used 2.1 vCPU-hours."]}}